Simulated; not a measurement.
{"formula": "Sr2Cu2FeAlO7", "space_group": "Ima2", "property": "Bader charges", "method": {"name": "r²SCAN+U (U = 3 eV on Cu and 2.5 eV on Fe), with Bader's analysis of the density", "program": "our DFT code", "known_error": "In our tests on over 100 crystals, our DFT code's and VASP's mean charges of an element differed by 0.01 e in the median, and by about 0.3 e at most, in perchlorates, where our DFT code's match a calculation with all the electrons."}, "notes": ["Sites are numbered by element in the order of the structure's list, and are given only where an element's atoms differ by 0.05 e or more.", "A Bader charge is not an oxidation state: in a salt it's usually smaller, and in an alloy it also counts how the atoms share the space.", "Our own script averages the atoms' charges, and gives any maximum of the density on a bond between two like atoms of a non-metal or metalloid to those atoms.", "The remaining notes are on the crystal's structure and ground state.", "In our tests on ten oxides and oxychlorides of divalent Cu, the gap in r²SCAN with a U missed measured ones by 0.4 eV on average, and was from 1.0 too narrow to 0.4 too wide.", "r²SCAN+U can choose the wrong magnetic order, or give one to a crystal that really has none.", "Where Cu is beyond divalent, the gap and the moments can be false: r²SCAN with a U gave both to LaCuO₃, whose films are paramagnetic metals (Wang et al., arXiv:2504.07369, 2025)."], "caution": "The crystal's structure or ground state is in some doubt; see the notes after the results.", "structure": {"cell": {"a": 22.808, "b": 5.348, "c": 5.278}, "sites": [["Sr", "8c", 0.1482, 0.0121, 0], ["Cu", "8c", 0.0601, 0.5008, 0.0074], ["Fe", "4b", 0.25, 0.565, 0.9564], ["Al", "4a", 0, 0, 0.0065], ["O", "4b", 0.25, 0.6077, 0.5985], ["O", "8c", 0.0536, 0.1784, 0.1858], ["O", "8c", 0.0546, 0.677, 0.331], ["O", "8c", 0.1719, 0.0299, 0.5172]], "relaxed_in": "r²SCAN+U (U = 3 eV on Cu and 2.5 eV on Fe)", "starting_structure": "a calculated one from the Materials Project"}, "values": {"mean_charges_e": {"Sr": 1.61, "Cu": 1.11, "Fe": 1.73, "Al": 2.56, "O": -1.39}, "charges_of_unlike_sites_e": {"O1": -1.33, "O2": -1.41, "O3": -1.4, "O4": -1.39}, "mean_basin_volumes_Å3": {"Sr": 16.3, "Cu": 9.6, "Fe": 10.5, "Al": 3.6, "O": 13.6}}, "ground_state": {"method": "r²SCAN+U", "program": "our DFT code", "energy_above_hull_meV_per_atom": 81, "magnetic_order": "antiferromagnetic"}, "notes_on_the_results": {"notes": ["The remaining notes are on the crystal's structure and ground state.", "The crystal's relaxation began in space group C2 with 26 atoms in the primitive cell, and ended within 0.03 Å of the higher symmetry of space group Ima2.", "In rougher runs, whose k-points may differ, another magnetic order lies only 2.1 meV per Cu or Fe atom above the one that is given, and has a gap in r²SCAN+U that is about 0.3 eV narrower."]}, "run_times": {"this_property": ["Our DFT code, r²SCAN+U single point with Bader charges (26 atoms, 128 k-points, spin-polarised): 2.9 min on 16 vCPUs (AMD EPYC)."]}}